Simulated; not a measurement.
{"formula": "Ba5AuI5", "space_group": "C2/m", "property": "lattice thermal conductivity", "of": {"temperature_K": 300}, "method": {"name": "the phonons' Boltzmann equation with three-phonon, four-phonon and isotope scattering but none by electrons or spins, and wave-like tunnelling between branches, on forces from r²SCAN+rVV10", "program": "The DFT code, phono3py 4.13 and FourPhonon 1.3, with our own scripts for the force constants", "known_error": "In our tests near 300 K, some in PBEsol, crystals that were too anharmonic for this method or had imaginary modes came out at 0.3 to 4 times the measured value."}, "notes": ["The crystal is taken as perfectly ordered, and any mixing of its elements on one kind of site, as in a solid solution, would usually lower the conductivity, and greatly if their masses differ widely.", "The forces are those of the ferromagnetic state that was calculated, at 0 K. Heat that the spins carry is left out, and so is their scattering of phonons. That scattering would lower the lattice's part, above all where the spins are disordered. In r²SCAN+rVV10 the crystal has no gap, or one of under 0.1 eV. Heat that electrons carry, which is most of a good metal's, is left out, and so is their scattering of phonons. In our test, InAs, InSb and black phosphorus, whose calculated gaps are under 0.1 eV, came within 13% of their measured conductivities. Cu, TiC and θ-TaN came within 15% of the lattice's part in published calculations that have that scattering, but W was 4 times as high. Al was about 2 to 3.5 times as high as published even without it. TiN, HfN, TaC and NbC, which were checked for their high values, were 4 to 9 times as high as published lattice parts.", "An element's sites are numbered in the order in which the structure lists them.", "The supercells' electrons are smeared by 0.2 eV, which weakens any anomaly that comes from the Fermi surface.", "Wavevectors q are in the reciprocal axes of the conventional cell.", "The values leave out spin–orbit coupling.", "The remaining notes are on the crystal's structure and ground state.", "Without a U, r²SCAN+rVV10 can turn an insulating oxide or halide with moments into a metal.", "r²SCAN+rVV10 can give a metal moments that are too large, or that the real one lacks, and can choose the wrong order."], "caution": "Some of these results are doubtful; see the notes after them.", "values": {"conductivity_W_per_m_K": null}, "structure": {"cell": {"a": 15.478, "b": 6.951, "c": 9.876, "beta": 109.49}, "sites": [["Ba", "2a", 0, 0, 0], ["Ba", "4i", 0.3491, 0, 0.6932], ["Ba", "4i", 0.3447, 0, 0.1478], ["Au", "2b", 0, 0.5, 0], ["I", "2d", 0, 0.5, 0.5], ["I", "4i", 0.1589, 0, 0.8106], ["I", "4i", 0.1814, 0, 0.3422]], "relaxed_in": "r²SCAN+rVV10", "starting_structure": "a calculated one from the Alexandria database"}, "ground_state": {"method": "r²SCAN+rVV10", "program": "dft", "energy_above_hull_meV_per_atom": 37, "magnetic_order": "ferromagnetic", "kind_of_order_is_decided_in_this_method": false}, "notes_on_the_results": {"notes": ["The conductivity isn't settled, since at 300 K the calculated widths of its phonons are on average 8.3% of their frequencies, and we trust this perturbation theory only up to 8%. Without four-phonon scattering, whose calculated rates are unsure once they are so high, the mean width would be 3.3%. The fitted force constants give no imaginary phonon.", "The solution itself came to 0.67 W/(m K), as a mean over directions. That and the figures below may be far off, and count as no values. In our tests, crystals that were too anharmonic mostly came out at 0.4 to 0.9 times their measured conductivities, but CuI at 4 times. The force constants were fitted to the forces in 128 randomly displaced supercells, without the long-range forces of Born charges, which need a gap.", "By direction, the solution came to 0.42 W/(m K) along a, 1.05 along b and 0.55 along c.", "The heat capacity is 0.90 MJ/(m³ K). In displacements as large as classical thermal motion's, the cubic forces are 27% of the harmonic ones. The strongest bonds set that figure, which says little of a loosely held atom. Over all the modes, most of which carry little heat, the phonons' widths are on average 8.3% of their frequencies, and would be 3.3% without four-phonon scattering. Four-phonon collisions make 25% of the scattering of those that carry the heat.", "Half of the heat is carried by phonons below 46 cm⁻¹, and nine tenths below 75, in a spectrum that reaches 107. Half is carried by free paths of over 4.0 nm, in modes that hold 8.2% of the heat capacity. Half is carried by phonons that are faster than 1.3 km/s, and half by those that live longer than 3.0 ps. These medians follow whichever modes still carry the heat, so more scattering can raise them. Those figures are of the mean over directions. In the worst one, half of the heat is carried by modes that hold 2.9% of the heat capacity, and the carriers' velocities have a median component that way of 0.78 km/s, and their lifetimes a median of 3.2 ps. In the best, those are 5.1%, 1.3 km/s and 2.7 ps.", "By frequency, in steps of 10 cm⁻¹ from zero, the shares of the heat are 12, 8, 9, 10, 20, 16, 10, 7 and 4%, with 3% above 90. By branch, counted from the lowest at each wavevector, the first 6 carry 8, 8, 8, 5, 3 and 2%, and the other 27 together 65%.", "These are the 8 modes with the largest shares of the heat on this mesh of 770 wavevectors, each with its number of equivalent wavevectors, its frequency, speed and lifetime, and their joint share: branch 2 at q = (0, 1/11, 0), ×2, 4 cm⁻¹, 1.1 km/s, 170 ps, 1.4%; branch 1 at q = (1/5, 0, 0), ×2, 5 cm⁻¹, 0.96 km/s, 170 ps, 1.2%; branch 1 at q = (0, 1/11, 0), ×2, 4 cm⁻¹, 0.95 km/s, 170 ps, 1.1%; branch 1 at q = (0, 1/11, 1/7), ×4, 9 cm⁻¹, 1.8 km/s, 24 ps, 1.1%; branch 2 at q = (1/5, 0, −1/7), ×2, 7 cm⁻¹, 1.9 km/s, 28 ps, 0.9%; branch 2 at q = (0, 0, 1/7), ×2, 8 cm⁻¹, 2.0 km/s, 22 ps, 0.8%; branch 1 at q = (1/5, 1/11, −1/7), ×4, 8 cm⁻¹, 1.6 km/s, 20 ps, 0.7%; branch 1 at q = (0, 0, 1/7), ×2, 5 cm⁻¹, 0.91 km/s, 88 ps, 0.6%. The modes nearest Γ also stand for the longer waves that the mesh misses, so their shares, and those of the lowest frequencies, depend on the mesh. The four-phonon rates are sampled at random, so the lifetime and share of a mode that is scattered mostly that way can be far off.", "It would be 36% higher without four-phonon scattering, the same with one isotope of each element, and 3% lower by relaxation times, which treat every collision as resisting the flow. Tunnelling between modes gives 23% of it, or 0.16 W/(m K), which is left out of the shares of the heat above. Our own correction for the longest sound waves, which phono3py's mesh samples poorly, gives 4% of the conductivity. In grains of 100 nm, whose walls scatter every phonon, it is 0.62 W/(m K), or 93% as much. That includes 0.16 W/(m K) of tunnelling, which was calculated again with the walls' scattering added to the modes' widths. Of the heat in those grains, tunnelling aside, half is carried below 47 cm⁻¹ and nine tenths below 76, and the lowest three branches carry 20%. With tunnelling, the conductivity within such a grain is 0.39 W/(m K) along a, 0.98 along b and 0.50 along c. Tunnelling isn't calculated again for the mean values without four-phonon scattering and with one isotope of each element, but is held at 0.16 W/(m K).", "By the fitted force constants, the lowest optical mode at Γ is 17 cm⁻¹, moving the atoms mostly along b, with 93% of its kinetic energy on I (90% on I1); and the lowest mode of the waves that double the cell, at q = (0, 0, 1/2), is 12 cm⁻¹, moving the atoms mostly along b, with 49% of its kinetic energy on Ba (25% on Ba3 and 13% on Ba2), 33% on I (23% on I2 and 11% on I3) and 17% on Au. Under 40 cm⁻¹ the fit can be off by tens of cm⁻¹, and can hide a weak instability. A mode can be low because its atoms are heavy, so these shares needn't show which atom is held most loosely.", "At 300 K its phonons are strongly damped. Heat then also shifts their frequencies, which is left out, and can change the value by a third or more.", "A separate calculation of its harmonic spectrum, by frozen waves, found no imaginary mode at its own wavevectors.", "The remaining notes are on the crystal's structure and ground state.", "The magnetic order is undecided, since a rougher run with opposed spins, which are slight within the atomic spheres, ended near or below parallel spins and wasn't followed up."]}, "run_times": {"this_property": ["Drawing of randomly displaced supercells: 1 s on 4 vCPUs (Intel Xeon).", "r²SCAN+rVV10 single point, 132 runs (spin-polarised): from 29 s (33 atoms, 12 k-points) to 11 min (55 atoms, 24 k-points) on 16 vCPUs, summing to 4.6 h.", "phono3py and FourPhonon, phonon Boltzmann transport with three-phonon scattering and randomly sampled four-phonon processes, after a fit of force constants to given forces (11 atoms, 770 three-phonon q-points): 6.8 min on 16 vCPUs (Intel Xeon).", "Together these used 76 vCPU-hours."]}}